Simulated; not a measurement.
{"formula": "HfReSi", "space_group": "P-62m", "property": "optical response and colour of a metal", "method": {"name": "r²SCAN", "program": "dft", "known_error": "In our tests on 21 metals, its reflectance near 633 nm missed the measured one by 4 percentage points in the median, but by 19 to 28 in copper, TiN and AuAl₂, and in an earlier test by 38 in VN."}, "notes": ["The spectrum is that of independent particles, without local fields or spin–orbit coupling. The free electrons' damping isn't calculated, but taken as 0.1 eV. The transitions between bands are smeared by 0.1 eV, and their lifetimes, which would smooth peaks and dips, are left out.", "A reflectance is a flat surface's at normal incidence, and the colour is that of its mirror reflection in daylight. They and ε are means over polarisations. The film is free-standing and has that mean ε, and the sunlight is AM1.5G. The sphere is far smaller than the wavelength, and a value for a range is a mean over photon energy. The dip is the lowest clear local minimum from 390 to 750 nm, and its place is only rough.", "The lowest plasmon is taken as the first energy at which ε₁ rises through zero with an ε₂ under 2, or under 5 if that zero is sharp. The strongest peak of energy loss can lie far higher. Over 8 eV ε₁ often grazes zero, so the plasmon can be many eV wide, and another zero could have counted. Its energy hasn't been tested against measurement."], "structure": {"cell": {"a": 6.936, "c": 3.382}, "sites": [["Hf", "3f", 0.4027, 0, 0], ["Re", "3g", 0.7445, 0, 0.5], ["Si", "1a", 0, 0, 0], ["Si", "2d", "1/3", "2/3", 0.5]], "relaxed_in": "r²SCAN", "starting_structure": "a calculated one from the Materials Project"}, "values": {"unscreened_plasma_energy_of_free_electrons_eV": 2.35, "least_unscreened_plasma_energy_over_polarisations_eV": 1.77, "polarisation_of_plasmon_and_onset": "along c", "lowest_plasmon_eV": 21.81, "interband_onset_eV": null, "reflectance_percent": {"450 nm": 55, "550 nm": 53, "633 nm": 49, "650 nm": 48}, "permittivity_at_633_nm": {"ε1": 25, "ε2": 16}, "dip_in_reflectance": {"wavelength_nm": 410, "reflectance_percent": 48}, "interband_ε2": {"0.5 eV": 29, "0.75 eV": 11, "1 eV": 11, "1.25 eV": 11, "1.5 eV": 12, "2 eV": 17, "3 eV": 19, "5 eV": 12}, "colour_CIELAB": {"L*": 77, "a*": -1, "b*": -1, "C*": 2}, "sunlight_absorbed_by_an_opaque_piece_percent": 52, "daylight_through_a_10_nm_film_percent": 16, "width_of_hyperbolic_range_eV": 0.0, "absorption_of_a_small_sphere_in_water_um2_per_um3": {"400 to 700 nm": 6.7, "700 to 1350 nm": 2.5}, "mean_interband_ε2_from_800_to_2500_nm": 13}, "ground_state": {"method": "r²SCAN", "program": "dft", "energy_above_hull_meV_per_atom": 0, "magnetic_order": "none"}, "notes_on_the_results": {"notes": ["The free electrons' plasma energy is 2.35 eV (1.8 across c and 3.2 along c). The plasmon is given for light polarised along c, where the crystal conducts best. That polarisation's ε₁ first rises through zero at 0.69 eV, but with an ε₂ of 15 that is too damped to count as a plasmon. The lowest zero that is sharp, or has little loss, is the plasmon at 21.81 eV.", "Up to 8 eV, the mean ε₂ of the transitions between bands has local peaks of 27 at 2.7 eV and 27 at 3.7 eV. For light polarised along c, the ε₂ of the transitions between bands is already over 1 at 0.3 eV, the lowest energy that is looked at, so no onset is given. A clear window, in which it stays under 1 just above the plasmon, is looked for only where the plasmon lies under 5 eV.", "At 633 nm, depending on the polarisation, it reflects 51% across c and 45% along c, a contrast of 6 points.", "Between 0.5 and 5 eV, a small sphere of it in water absorbs with its most prominent peak at 0.68 eV, where its cross-section for each volume is 3.6 μm² per μm³ and ε is −0.66 + 15i for the polarisation that absorbs most. By 5 eV that cross-section has risen further, to 42. The sphere's plasmon needs ε₁ near −3.5 and a small ε₂.", "From 6.09 eV to 6.82 eV, ε₁ is negative for one polarisation and positive for another, and that is the widest of several such stretches. But to count as hyperbolic it has to be larger in size than ε₂ in both, and no such range is 0.05 eV wide. Within that stretch it comes nearest at 6.59 eV, where ε is 1.5 + 8.7i across c and −1.2 + 6.9i along c."]}, "run_times": {"this_property": ["r²SCAN single point with independent-particle optics (9 atoms, 637 k-points, 73 empty bands): 33 min on 4 vCPUs (AMD EPYC)."]}}